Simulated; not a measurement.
{"formula": "NaGaS2", "space_group": "I-42d", "property": "refractive index and optical absorption", "method": {"name": "r²SCAN by independent particles, moved to HSE06's gap, without excitons, local fields, phonons or spin–orbit coupling", "program": "dft", "known_error": "In our tests on 54 crystals with direct gaps over 1.2 eV, it missed the refractive index measured below the gap by 3% on average, while Abbe numbers were about a quarter too high, and absorption near the edge was often only half the measured."}, "notes": ["The onsets share the error of HSE06's gap. In our tests on 150 semiconductors to which it gave 1 to 4 eV, HSE06 missed the measured gap by 0.3 eV on average, and was up to about 1 eV too narrow in ionic ones.", "The remaining notes are on the crystal's structure and ground state.", "The gap in r²SCAN is typically 20 to 30% too narrow, by our tests."], "values": {"refractive_index_at_long_wavelengths": 2.1, "electronic_permittivity": 4.4, "refractive_index_at_589_nm": 2.18, "refractive_index_at_589_nm_by_polarisation": {"across c": 2.2, "along c": 2.14}, "birefringence_at_long_wavelengths": 0.056, "birefringence_at_589_nm": 0.055, "abbe_number": 19, "onset_of_direct_absorption_at_1_per_μm_eV": 3.9, "onset_above_band_gap_eV": 0.1, "onset_of_direct_absorption_at_10_per_μm_eV": 4.71, "direct_absorption_at_589_nm_per_μm": 0, "efficiency_of_an_ideal_solar_cell_0.5_μm_thick_by_direct_absorption_percent": 0.1}, "structure": {"cell": {"a": 6.329, "c": 9.085}, "sites": [["Na", "4a", 0, 0, 0], ["Ga", "4b", 0, 0, 0.5], ["S", "8d", 0.3129, 0.25, 0.125]], "relaxed_in": "r²SCAN", "starting_structure": "a calculated one, made by putting other elements into a structure from the Materials Project or the Crystallography Open Database and relaxing it with the learned potential PET-OMat"}, "ground_state": {"method": "r²SCAN", "program": "dft", "energy_above_hull_meV_per_atom": 0, "magnetic_order": "none"}, "notes_on_the_results": {"notes": ["Every transition is moved up by 0.52 eV, which makes the least direct gap 3.80 eV, as in HSE06. That is also its band gap.", "The transition across r²SCAN's least direct gap, at Γ, is allowed: its Kane energy 2|p|²/m is 3.06 eV, as a mean over polarisations (0.00 across c and 9.2 along c).", "Some polarisation reaches 1 per μm at 3.81 eV, and at 4.29 eV all of them do, a spread of 0.48 eV. By axis, it is first reached at 4.29 eV across c and 3.81 eV along c.", "Up to 11 eV, the mean ε₂, smoothed by 0.1 eV, has peaks of 6.6 at 5.3 eV, 8.2 at 6.3 eV and 8.0 at 7.8 eV."]}, "run_times": {"this_property": ["HSE06 single point with band energies (8 atoms, 3×3×3 k-mesh, bands at 2 k-points): 17 s on 16 vCPUs (AMD EPYC).", "r²SCAN single point with independent-particle optics (8 atoms, 5×5×5 k-mesh, 69 bands, k·p interpolation between the k-points): 30 s on 4 vCPUs (AMD EPYC).", "r²SCAN single point with independent-particle optics (8 atoms, 5×5×5 k-mesh, 1 k-point for the optics, 16 empty bands): 9 s on 4 vCPUs (Intel Xeon).", "Together these used 7.1 vCPU-minutes."]}}